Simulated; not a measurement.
{"title": "HF splitting its H–F bond over TiF and O, with a second HF as the proton's relay, on fluorinated anatase TiO₂(101), with 5.2 terminal F and 5.2 bridging F per nm², at site 2", "sort": "a cation's further halogenation", "process": "chemical etching, by neutral molecules or atoms in a vacuum, with no ions, light or solvent", "equation": "*TiF + *O + HF(g) + HF(g) → *TiF–F + *O–H + HF(g), where F157 is shared with Ti139", "notation": "A star marks an atom that is bound to the rest of the solid, a dot a dangling bond, and (g) one molecule or atom in the gas. A cation is written with every halogen that touches it, shared ones included, and without its other anions, so that isn't its valence.", "surface": "fluorinated anatase TiO₂(101), with 5.2 terminal F and 5.2 bridging F per nm².", "molecules": ["HF, hydrogen fluoride"], "series": [{"series": "A molecule parts over two of the surface's atoms (the etchant: HF; the surface: fluorinated anatase TiO₂(101), with 5.2 terminal F and 5.2 bridging F per nm²; the site: 2; the cation's halogens: F; the atoms to which its halves are drawn: Ti and O)", "what_changes": "the proton's relay", "here": "HF"}, {"series": "A molecule parts over two of the surface's atoms (the etchant: HF; the proton's relay: HF; the cation's halogens: F; the atoms to which its halves are drawn: a cation and O)", "what_changes": "the surface and its site", "here": "fluorinated anatase TiO₂(101), with 5.2 terminal F and 5.2 bridging F per nm²; site 2, Ti and O"}], "method": {"slab": "The slab was cut from the bulk crystal, with 4 corrugated layers, of which the lowest is held. Some of the top layer's O were each exchanged for two F, at places that were sought with the learned potential PET-MAD and ranked in r²SCAN+rVV10. Its back has the same ending, which is held too. For this record DFT relaxed all but the 42 held atoms of the slab's 156 (Ti₄₈O₈₄F₂₄), in a periodic cell of 11.33 by 10.25 Å at 90° (1.16 nm²) that is 30 Å high. The cell's sides and the held atoms' places were set beforehand, with our DFT code, another plane-wave PAW code.", "dft": "Plane-wave PAW DFT in VASP 6.6.1, with a cutoff of 500 eV, the Γ point alone, Gaussian smearing of 0.01 eV and a dipole correction. Each gas is one molecule in a box, at the same cutoff. The PAW datasets are VASP's F_GW_new, H_GW, O_GW_new and Ti_sv_GW, whose projectors are applied in real space on slabs. Structures were converged on r²SCAN+rVV10's own forces, to 0.03 eV/Å unless a doubt says otherwise, by our optimiser, in which a learned potential only chooses the next point. Each energy is then a single point from a fresh start, with its total moment held at a whole number. Where a closed shell on a slab had orbitals that polarise easily, or a narrow gap, a start with opposed moments was tried too, and a triplet if that won, if the gap was narrow or, in r²SCAN+rVV10, if one atom had filled and empty levels close together. A molecule with a small gap was tried at other total moments. Other methods began from r²SCAN+rVV10's moments, and on a slab kept an open shell's total. The lowest state is given, and that search can miss a lower one. The values in HSE06-D3(BJ), rev-vdW-DF2 and RPBE are such single points on r²SCAN+rVV10's structures, and not those methods' own minima or saddles. RPBE has no dispersion term, so can put a state that dispersion binds, as it does a large adsorbed molecule, far too high. Short launches in RPBE start each run, seed its spins, and print the charges of r²SCAN+rVV10's orbitals, which they then hold still. Their energies and forces, of which VASP can warn, aren't used. HSE06's exact exchange is on VASP's coarser grid (PRECFOCK = Fast), which by an estimate puts about 1% of such cases off by 0.02 to 0.05 eV, or over 10% of a small value.", "search": "Paths were searched with the potential PET-MAD (PET-MAD-S 1.6, learned from r²SCAN without spin), with D3(BJ) added. From 5 choices of reacting atoms it relaxed 162 poses with the bonds half made, tried to climb from 12 of them to saddles, and drove the bonds from 16 other starts, and found 11 paths, repeats included. 3 of the lowest paths were then tried in DFT. The record gives one that runs downhill from the gas if there is one, and otherwise the lowest, preferring those without side reactions. Each saddle has a negative curvature in DFT, and was followed down on both sides. A lower path, or another reaction altogether, may exist. Any barrier between the gas and the path's start wasn't searched for in DFT. Beside those counts, a second search from 30 new starts, with another learned potential, offered DFT two further paths. The lowest product was also sought by a second search, from new starts.", "zero_point_terms": "They are harmonic, from the vibrations of 13 atoms at and around the reacting bonds, with all the others held. DFT's are from central differences of 0.03 Å, which soften the turning of an X–H, so that a free H₂'s or HF's reads up to about 200i cm⁻¹. "}, "known_errors": ["This sort of step hasn't been checked against measurements. Where 17 saddles from the same search were set against experiments, mostly for small molecules on silicon and metals, r²SCAN+rVV10's energy from the gas was off by 0.38 eV on average (70% of their mean size), and too low in 16. These checks, and any counts of repeated searches, are from calculations in our DFT code, another code. The quickest 26 of 28 steps that were searched afresh in both codes had the same sort of outcome, though in one a search found only a part of the path. Their r²SCAN+rVV10 barriers and other energies differed by a mean 0.018 eV (under 2%), and by at most 0.05 eV but for two reaction energies (0.13 and 0.28 eV), whose searches probably found different products. The other 2 weren't compared.", "In a random 44 steps with a whole barrier, a harder search from another seed moved that by a mean 0.04 eV (3%), and lowered no highest saddle by over 0.05 eV, but in two it found only a barrier 0.3 or 0.5 eV (5 or 48%) higher. Of eight with a partial or stray path, it lowered one by 1.05 eV (75% of those barriers' mean). Of 11 with no barrier, it gave a saddle in one. ", "Energies are electronic ones, extrapolated to no smearing, with no zero-point, thermal or entropy terms and no spin–orbit coupling. They hold for this slab and coverage, and the slab's size wasn't varied for this case."], "reacting_bonds": {"mechanism_searched": "The molecule's F goes to Ti. Its H goes to O. The proton goes by way of a second HF, which takes it and gives up one of its own.", "site_and_mechanism": "over two bonded atoms", "bonds_to_form": ["Ti121–F157", "F159–H158", "O138–H160"], "bonds_to_break": ["F157–H158", "F159–H160"], "bonds_free_to_break_or_stay": ["Ti121–O138"]}, "outcome": "Two saddles were found on the path. The step's largest rise is from the path's start to the products apart.", "values": [{"quantity": "barrier", "definition": "The energy of saddle 1 less that of the path's start. It's the path's largest rise from a minimum to a later saddle.", "eV": {"r²SCAN+rVV10": 0.89, "HSE06-D3(BJ)": 1.21, "rev-vdW-DF2": 0.93, "RPBE": 1.39}, "agreement": "The slab's 3 methods with dispersion span 0.32 eV, or 36% of r²SCAN+rVV10's value.", "zero_point_term_to_add_eV": {"r²SCAN+rVV10": -0.08}}, {"quantity": "saddle's energy from the gas", "definition": "The energy of saddle 1 less that of the reactants apart. It's negative where the saddle lies below the gas's level.", "eV": {"r²SCAN+rVV10": 0.16, "HSE06-D3(BJ)": 0.63, "rev-vdW-DF2": 0.35, "RPBE": 1.27}, "agreement": "The slab's 3 methods with dispersion agree on the sign, and span 0.47 eV, or 294% of r²SCAN+rVV10's value. RPBE, without dispersion, has the same sign as r²SCAN+rVV10.", "zero_point_term_to_add_eV": {"r²SCAN+rVV10": 0.06}}, {"quantity": "reverse barrier", "definition": "The energy of saddle 1 less that of the path's end. It's the largest such rise on the way back from the path's end.", "eV": {"r²SCAN+rVV10": 0.19, "HSE06-D3(BJ)": 0.21, "rev-vdW-DF2": 0.08, "RPBE": -0.01}, "agreement": "The slab's 3 methods with dispersion span 0.13 eV, or 68% of r²SCAN+rVV10's value.", "zero_point_term_to_add_eV": {"r²SCAN+rVV10": -0.15}}, {"quantity": "largest rise", "definition": "Each method's own largest rise from one state to a later one, between the reactants and the products, among the states that it calculated. In r²SCAN+rVV10 it's from the path's start to the products apart.", "eV": {"r²SCAN+rVV10": 1.12, "HSE06-D3(BJ)": 1.3, "rev-vdW-DF2": 1.18, "RPBE": 1.41}, "agreement": "The slab's 3 methods with dispersion span 0.18 eV, or 16% of r²SCAN+rVV10's value.", "zero_point_term_to_add_eV": {"r²SCAN+rVV10": 0.0}}, {"quantity": "adsorption energy", "definition": "The energy of the path's start less that of the reactants apart. It's negative where the gas binds, before it reacts. Only places near the reacting sites were searched.", "eV": {"r²SCAN+rVV10": -0.73, "HSE06-D3(BJ)": -0.58, "rev-vdW-DF2": -0.58, "RPBE": -0.12}, "agreement": "The slab's 3 methods with dispersion agree on the sign, and span 0.15 eV, or 21% of r²SCAN+rVV10's value. RPBE, without dispersion, has the same sign as r²SCAN+rVV10.", "zero_point_term_to_add_eV": {"r²SCAN+rVV10": 0.14}}, {"quantity": "reaction energy", "definition": "The energy of the products apart less that of the reactants apart. It's negative where the step releases energy. The surface after was relaxed from this path's end, and may not be in its lowest form.", "eV": {"r²SCAN+rVV10": 0.39, "HSE06-D3(BJ)": 0.72, "rev-vdW-DF2": 0.6, "RPBE": 1.28}, "agreement": "The slab's 3 methods with dispersion agree on the sign, and span 0.33 eV, or 85% of r²SCAN+rVV10's value. RPBE, without dispersion, has the same sign as r²SCAN+rVV10.", "zero_point_term_to_add_eV": {"r²SCAN+rVV10": 0.15}}, {"quantity": "reaction energy to the lowest product found", "definition": "The same equation's energy, to the lowest product of a separate search over sites and conformers, which a learned potential proposed and DFT relaxed. No path to that product was calculated. This case's series take this value. Its route or site: over two bonded atoms. In it Ti121 is bonded to O119, O128, O131, O110, F148, F157 and O138; O138 is bonded to H160, Ti144, Ti140 and Ti121; F157 is bonded to Ti140 and Ti121; H160 is bonded to O138. In the lowest product H160 lies 1.8 Å under Ti140, where it may not get directly from the gas.", "eV": {"r²SCAN+rVV10": 0.28, "HSE06-D3(BJ)": 0.64, "rev-vdW-DF2": 0.45, "RPBE": 1.13}, "agreement": "The slab's 3 methods with dispersion agree on the sign, and span 0.36 eV, or 129% of r²SCAN+rVV10's value. RPBE, without dispersion, has the same sign as r²SCAN+rVV10."}, {"quantity": "reaction energy before anything leaves", "definition": "The energy of the path's end less that of the reactants apart.", "eV": {"r²SCAN+rVV10": -0.02, "HSE06-D3(BJ)": 0.42, "rev-vdW-DF2": 0.27, "RPBE": 1.29}, "agreement": "The slab's 3 methods with dispersion lie on both sides of zero, and span 0.44 eV.", "zero_point_term_to_add_eV": {"r²SCAN+rVV10": 0.21}}, {"quantity": "desorption energy of what leaves", "definition": "The energy of the products apart less that of the path's end. It includes the surface's relaxation afterwards, and no barrier to it was searched for.", "eV": {"r²SCAN+rVV10": 0.42, "HSE06-D3(BJ)": 0.3, "rev-vdW-DF2": 0.32, "RPBE": 0.0}, "agreement": "The slab's 3 methods with dispersion agree on the sign, and span 0.12 eV, or 29% of r²SCAN+rVV10's value.", "zero_point_term_to_add_eV": {"r²SCAN+rVV10": -0.06}}], "rate_constants": {"about": "log₁₀ of rates in s⁻¹ over one saddle at one site, by harmonic transition-state theory. Each takes its method's energies, and r²SCAN+rVV10's quantum vibrations of the atoms that the zero-point terms cover, with those under 50 cm⁻¹ raised to that. The spread is that of the methods with dispersion. It isn't the whole error, since tunnelling, other paths, anharmonic motion and the other atoms' entropy are left out. None is given where a barrier is too low for the theory, or from a molecule that the method binds by under 3kT. They haven't been checked against measurements, and aren't rates of growth or etching.", "tables": [{"of": "From the path's start over saddle 1. The molecule can desorb instead, so this doesn't rank gases by how readily they react. The products lie above this saddle, so the whole step can be far slower.", "rates": [{"celsius": 25, "log10_per_second": {"r²SCAN+rVV10": -2.8, "HSE06-D3(BJ)": -8.1, "rev-vdW-DF2": -3.4, "RPBE": null}, "spread_in_decades": 5.3}, {"celsius": 250, "log10_per_second": {"r²SCAN+rVV10": 2.7, "HSE06-D3(BJ)": -0.3, "rev-vdW-DF2": 2.4, "RPBE": null}, "spread_in_decades": 3.0}, {"celsius": 600, "log10_per_second": {"r²SCAN+rVV10": 5.6, "HSE06-D3(BJ)": 3.7, "rev-vdW-DF2": 5.3, "RPBE": null}, "spread_in_decades": 1.9}]}, {"of": "Backwards from the path's end over saddle 1. The molecule can desorb instead, so this doesn't rank gases by how readily they react.", "rates": [{"celsius": 25, "log10_per_second": {"r²SCAN+rVV10": 11.8, "HSE06-D3(BJ)": 11.3, "rev-vdW-DF2": null, "RPBE": null}}, {"celsius": 250, "log10_per_second": {"r²SCAN+rVV10": 12.0, "HSE06-D3(BJ)": 11.7, "rev-vdW-DF2": null, "RPBE": null}}, {"celsius": 600, "log10_per_second": {"r²SCAN+rVV10": 12.0, "HSE06-D3(BJ)": 11.9, "rev-vdW-DF2": null, "RPBE": null}}]}]}, "states": {"about": "All of these are r²SCAN+rVV10's, unless a key names another method. An atom's number is its place in the cell, and a bonded neighbour is any atom within about 1.3 times the sum of the covalent radii, which at a saddle can be a mere contact. Energies count from the surface before the step, with any arriving gas far away. An imaginary wavenumber is from DFT's curvature along a direction that the optimiser's model gave, so its size is roughly a lower limit. Stiff vibrations are the harmonic ones above 1300 cm⁻¹, of the atoms around the reacting bonds alone. A slab's gap and edges are those of the whole thin slab at its k-points, surface states and underside included, so they aren't the material's own. Where a molecule has no bound empty level, its LUMO is a state of its box. The dipole is the whole cell's, and is positive where its positive end is on top. Bader's charges are from VASP's smooth valence density, in basins that critic2 found, and in tests lay up to 0.23 e from those of our DFT code (about 6% of Si's, and 10% of H's). ", "in_order": [{"state": "the surface before the step", "is": "a minimum", "lengths_Å": {"Ti121–O138": 2.0}, "bonded_neighbours_Å": {"Ti121": "O110 1.86, O128 1.93, O131 1.93, O119 1.96, O138 2.00, F148 1.98", "O138": "Ti144 1.93, Ti140 1.93, Ti121 2.00"}, "bader_charges_e": {"Ti121": 2.37, "O138": -1.17}, "gap_eV": {"r²SCAN+rVV10": 2.93, "HSE06-D3(BJ)": 4.07}, "band_edges_from_the_vacuum_eV": {"r²SCAN+rVV10": {"highest_filled": -9.69, "lowest_empty": -6.76}, "HSE06-D3(BJ)": {"highest_filled": -10.55, "lowest_empty": -6.48}}, "dipole_e_Å": -0.01}, {"state": "the first arriving gas", "is": "a molecule of HF", "lengths_Å": {"F157–H158": 0.92}, "stiff_vibrations_per_cm": [4055], "bonded_neighbours_Å": {"F157": "H158 0.92", "H158": "F157 0.92"}, "bader_charges_e": {"F157": -0.77, "H158": 0.77}, "homo_lumo_gap_eV": {"r²SCAN+rVV10": 9.72, "HSE06-D3(BJ)": 10.73}}, {"state": "the second arriving gas", "is": "a molecule of HF", "lengths_Å": {"F159–H160": 0.92}, "stiff_vibrations_per_cm": [4055], "bonded_neighbours_Å": {"F159": "H160 0.92", "H160": "F159 0.92"}, "bader_charges_e": {"F159": -0.77, "H160": 0.77}, "homo_lumo_gap_eV": {"r²SCAN+rVV10": 9.72, "HSE06-D3(BJ)": 10.73}}, {"state": "the path's start", "is": "a minimum", "energy_eV": -0.73, "lengths_Å": {"Ti121–F157": 3.97, "F159–H158": 1.69, "O138–H160": 3.31, "F157–H158": 0.94, "F159–H160": 0.94, "Ti121–O138": 2.0}, "stiff_vibrations_per_cm": [3624, 3716], "bonded_neighbours_Å": {"Ti121": "O110 1.85, O131 1.93, O128 1.95, O119 1.95, O138 2.00, F148 1.97", "O138": "Ti144 1.93, Ti140 1.94, Ti121 2.00", "F157": "H158 0.94", "H158": "F157 0.94", "F159": "H160 0.94", "H160": "F159 0.94"}, "bader_charges_e": {"Ti121": 2.36, "O138": -1.17, "F157": -0.83, "H158": 0.82, "F159": -0.79, "H160": 0.79, "sum over the atoms from the gas": -0.01}, "gap_eV": {"r²SCAN+rVV10": 2.93, "HSE06-D3(BJ)": 4.07}, "dipole_e_Å": -0.12}, {"state": "saddle 1", "is": "a saddle", "energy_eV": 0.16, "lengths_Å": {"Ti121–F157": 3.25, "F159–H158": 1.12, "O138–H160": 1.23, "F157–H158": 1.18, "F159–H160": 1.16, "Ti121–O138": 2.12}, "angles_deg": {"H158–F157–Ti121": 74, "O138–Ti121–F157": 84, "F157–H158–F159": 175, "H160–F159–H158": 111, "F159–H160–O138": 171, "Ti121–O138–H160": 99}, "imaginary_wavenumber_per_cm": 840, "stiff_vibrations_per_cm": [1476, 1785], "bonded_neighbours_Å": {"Ti121": "O110 1.82, O119 1.88, O128 1.96, O131 1.96, O138 2.12, F148 2.01", "O138": "H160 1.23, Ti144 2.04, Ti140 2.06, Ti121 2.12", "F157": "H158 1.18, Ti139 2.04", "H158": "F159 1.12, F157 1.18", "F159": "H158 1.12, H160 1.16", "H160": "F159 1.16, O138 1.23"}, "bader_charges_e": {"Ti121": 2.33, "O138": -1.28, "F157": -0.72, "H158": 0.75, "F159": -0.73, "H160": 0.7}, "gap_eV": {"r²SCAN+rVV10": 2.94, "HSE06-D3(BJ)": 4.09}, "dipole_e_Å": -0.02, "other_bonds_since_the_reactants": "Ti139–F157 formed"}, {"state": "intermediate 1", "is": "a minimum", "energy_eV": -0.06, "lengths_Å": {"Ti121–F157": 3.35, "F159–H158": 0.95, "O138–H160": 1.01, "F157–H158": 1.62, "F159–H160": 1.65, "Ti121–O138": 2.21}, "other_bonds_since_the_reactants": "Ti139–F157 formed"}, {"state": "saddle 2", "is": "a saddle", "energy_eV": 0.03, "lengths_Å": {"Ti121–F157": 2.55, "F159–H158": 0.95, "O138–H160": 1.01, "F157–H158": 1.64, "F159–H160": 1.63, "Ti121–O138": 2.18}, "angles_deg": {"H158–F157–Ti121": 96, "O138–Ti121–F157": 88, "F157–H158–F159": 157, "H160–F159–H158": 101, "F159–H160–O138": 162, "Ti121–O138–H160": 105}, "stiff_vibrations_per_cm": [3013, 3490], "bonded_neighbours_Å": {"Ti121": "O119 1.86, O110 1.87, O131 1.97, O128 1.99, O138 2.18, F148 2.00", "O138": "H160 1.01, Ti144 2.09, Ti140 2.10, Ti121 2.18", "F157": "Ti139 1.94", "H158": "F159 0.95", "F159": "H158 0.95", "H160": "O138 1.01"}, "bader_charges_e": {"Ti121": 2.35, "O138": -1.34, "F157": -0.71, "H158": 0.77, "F159": -0.76, "H160": 0.72}, "gap_eV": {"r²SCAN+rVV10": 2.94, "HSE06-D3(BJ)": 4.09}, "dipole_e_Å": -0.05, "other_bonds_since_the_reactants": "Ti139–F157 formed"}, {"state": "the path's end", "is": "a minimum", "energy_eV": -0.02, "lengths_Å": {"Ti121–F157": 2.11, "F159–H158": 0.94, "O138–H160": 1.0, "F157–H158": 1.83, "F159–H160": 1.68, "Ti121–O138": 2.18}, "stiff_vibrations_per_cm": [3160, 3744], "bonded_neighbours_Å": {"Ti121": "O119 1.87, O110 1.93, O128 2.00, O131 2.00, O138 2.18, F148 2.02, F157 2.11", "O138": "H160 1.00, Ti144 2.09, Ti140 2.10, Ti121 2.18", "F157": "Ti139 2.05, Ti121 2.11", "H158": "F159 0.94", "F159": "H158 0.94", "H160": "O138 1.00"}, "bader_charges_e": {"Ti121": 2.37, "O138": -1.34, "F157": -0.72, "H158": 0.78, "F159": -0.76, "H160": 0.72}, "gap_eV": {"r²SCAN+rVV10": 2.93, "HSE06-D3(BJ)": 4.08}, "dipole_e_Å": 0.0, "other_bonds_since_the_reactants": "Ti139–F157 formed"}, {"state": "the surface after the step", "is": "a minimum", "lengths_Å": {"Ti121–F157": 2.03, "O138–H160": 0.98, "Ti121–O138": 2.19}, "stiff_vibrations_per_cm": [3614], "bonded_neighbours_Å": {"Ti121": "O119 1.87, O110 1.94, O131 2.02, O128 2.02, O138 2.19, F157 2.03, F148 2.03", "O138": "H160 0.98, Ti140 2.09, Ti144 2.09, Ti121 2.19", "F157": "Ti139 2.02, Ti121 2.03", "H160": "O138 0.98"}, "bader_charges_e": {"Ti121": 2.37, "O138": -1.34, "F157": -0.68, "H160": 0.71}, "gap_eV": {"r²SCAN+rVV10": 2.93, "HSE06-D3(BJ)": 4.08}, "band_edges_from_the_vacuum_eV": {"r²SCAN+rVV10": {"highest_filled": -9.56, "lowest_empty": -6.63}, "HSE06-D3(BJ)": {"highest_filled": -10.43, "lowest_empty": -6.35}}, "dipole_e_Å": 0.06, "other_bonds_since_the_reactants": "Ti139–F157 formed"}, {"state": "the leaving gas", "is": "a molecule of HF", "lengths_Å": {"F159–H158": 0.92}, "stiff_vibrations_per_cm": [4047], "bonded_neighbours_Å": {"H158": "F159 0.92", "F159": "H158 0.92"}, "bader_charges_e": {"H158": 0.75, "F159": -0.75}, "homo_lumo_gap_eV": {"r²SCAN+rVV10": 9.72, "HSE06-D3(BJ)": 10.72}}]}, "structures": {"about": "Positions in Å of the reacting groups and the atoms that hold them, with the vacuum along +z. The minima and saddles are r²SCAN+rVV10's. The slab is periodic in its plane, so two bonded atoms may be printed a cell apart.", "the path's start": "O110 5.66 4.34 16.42; O119 5.69 2.19 17.60; Ti121 5.65 4.03 18.25; O128 3.75 4.41 18.45; O131 7.54 4.33 18.55; O138 5.66 5.88 19.01; Ti139 5.65 1.04 19.36; Ti140 3.76 6.17 19.27; Ti144 7.53 6.16 19.34; F148 5.44 2.94 19.88; F157 7.45 2.81 21.57; H158 6.74 3.30 21.93; F159 5.40 4.15 22.52; H160 4.86 4.72 22.00", "saddle 1": "O110 5.62 4.37 16.43; O119 5.78 2.22 17.63; Ti121 5.59 4.00 18.21; O128 3.72 4.59 18.31; O131 7.48 4.39 18.51; O138 5.63 5.65 19.56; Ti139 5.72 1.14 19.55; Ti140 3.67 6.21 19.35; Ti144 7.58 6.19 19.32; F148 4.83 2.90 19.72; F157 6.85 2.37 20.72; H158 6.37 3.35 21.18; F159 5.91 4.32 21.52; H160 5.73 5.02 20.61", "saddle 2": "O110 5.61 4.34 16.46; O119 5.76 2.20 17.64; Ti121 5.60 3.94 18.29; O128 3.73 4.62 18.28; O131 7.49 4.49 18.40; O138 5.62 5.69 19.59; Ti139 5.70 1.20 19.50; Ti140 3.62 6.24 19.31; Ti144 7.63 6.20 19.30; F148 4.62 2.90 19.68; F157 6.80 2.66 20.15; H158 6.22 3.58 21.38; F159 5.76 4.30 21.79; H160 5.62 5.32 20.53", "the path's end": "O110 5.64 4.32 16.47; O119 5.69 2.17 17.63; Ti121 5.63 3.89 18.36; O128 3.76 4.60 18.29; O131 7.52 4.56 18.31; O138 5.65 5.68 19.60; Ti139 5.63 1.17 19.44; Ti140 3.64 6.22 19.31; Ti144 7.65 6.22 19.28; F148 4.54 2.85 19.70; F157 6.73 2.86 19.84; H158 6.24 3.59 21.45; F159 5.75 4.29 21.84; H160 5.65 5.35 20.54"}, "run_times": ["search for the step's paths with the learned potential PET-MAD and D3(BJ) (160 atoms): 7,304 s on 16 vCPUs (AMD EPYC).", "starts for a second search with the learned potential PET-MAD and D3(BJ) (160 atoms): 587 s on 8 vCPUs (AMD EPYC).", "searches for saddles and their ends with a learned potential, and not DFT (160 atoms): 99 s on one shared H100.", "single points on a second search's paths with the learned potential PET-MAD and D3(BJ) (160 atoms): 376 s on 4 vCPUs (AMD EPYC).", "r²SCAN+rVV10 relaxation in VASP, with the learned potential PET-MAD choosing the steps, 11 runs (156 to 160 atoms): 476 to 2,354 s each on 32 vCPUs (AMD EPYC, Intel Xeon).", "r²SCAN+rVV10 single point in VASP, after a rough start in RPBE, 16 runs (156 to 160 atoms): 419 to 824 s each on 32 vCPUs (AMD EPYC, Intel Xeon).", "r²SCAN+rVV10 relaxation of a molecule in VASP, with the learned potential PET-MAD choosing the steps, 2 runs (2 atoms): 70 to 112 s each on 8 vCPUs (AMD EPYC).", "r²SCAN+rVV10 single point of a molecule in VASP, after a rough start in RPBE, 2 runs (2 atoms): 94 to 98 s each on 8 vCPUs (AMD EPYC).", "r²SCAN+rVV10 search for saddles and their ends in VASP, with the learned potential PET-MAD choosing the steps (160 atoms): 18,429 s on 32 vCPUs (Intel Xeon).", "search for the lowest product with the learned potential PET-MAD and D3(BJ), 2 runs (158 to 160 atoms): 501 to 508 s each on 16 vCPUs (AMD EPYC, Intel Xeon).", "first guesses at the step's saddles with the learned potential PET-MAD and D3(BJ) (158 atoms): 488 s on 16 vCPUs (AMD EPYC).", "relaxations with a learned potential, and not DFT (158 atoms): 59 s on one shared H100.", "checks of the proposed structures with the learned potential PET-MAD and D3(BJ) (158 atoms): 47 s on 8 vCPUs (AMD EPYC).", "rev-vdW-DF2 single point in VASP, after a rough start in RPBE, 7 runs (156 to 160 atoms): 482 to 978 s each on 16 vCPUs (AMD EPYC, Intel Xeon).", "RPBE single point in VASP, after a rough start in RPBE, 7 runs (156 to 160 atoms): 494 to 779 s each on 16 vCPUs (AMD EPYC, Intel Xeon).", "HSE06-D3(BJ) single point in VASP, after a rough start in RPBE, 7 runs (156 to 160 atoms): 2,032 to 7,809 s each on 32 vCPUs (AMD EPYC, Intel Xeon).", "rev-vdW-DF2 single point of a molecule in VASP, after a rough start in RPBE, 2 runs (2 atoms): 34 to 39 s each on 8 vCPUs (AMD EPYC, Intel Xeon).", "RPBE single point of a molecule in VASP, after a rough start in RPBE, 2 runs (2 atoms): 20 s each on 8 vCPUs (AMD EPYC, Intel Xeon).", "HSE06-D3(BJ) single point of a molecule in VASP, after a rough start in RPBE, 2 runs (2 atoms): 30 to 31 s each on 8 vCPUs (AMD EPYC, Intel Xeon).", "r²SCAN+rVV10 force constants by finite differences in VASP, 6 runs (156 to 160 atoms): 13,118 to 18,530 s each on 32 vCPUs (AMD EPYC, Intel Xeon).", "r²SCAN+rVV10 force constants by finite differences in VASP, 2 runs (2 atoms): 263 to 342 s each on 8 vCPUs (AMD EPYC, Intel Xeon)."]}